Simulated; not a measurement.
{"material": "amorphous Ge₄₉Sb₇Se₂₂Te₂₂", "nominal_atomic_percent": {"Ge": 49.0, "Sb": 7.0, "Se": 22.0, "Te": 22.0}, "how_its_cells_were_made": "A learned potential (a NEP) cooled 6 melts of about 100 atoms (starting temperature 1200 K) at 0.7 K/ps, under 0.3 GPa, and another, PET-MAD, annealed them. VASP, in r²SCAN+rVV10 without spin, then relaxed each glass's atoms and volume at 0 K. The melts were cooled under a load, which was chosen to bring six trial glasses near their measured densities. So fast a quench leaves more disorder than a real glass has, and the composition may really crystallise or unmix.", "cell": "Number 2 of 6. One cell's values scatter about the glass's.", "atoms_in_the_cell": {"Ge": 49, "Sb": 8, "Se": 22, "Te": 22}, "structure": {"method": "A learned potential's quench, last relaxed in r²SCAN+rVV10 by our DFT code.", "cubic_cell_side_angstrom": 14.192, "positions_angstrom": {"Ge": [[11.04, 6.73, 8.56], [13.53, 0.72, 6.29], [12.92, 8.29, 11.06], [10.37, 5.14, 12.71], [1.81, 9.72, 8.44], [13.87, 6.86, 14.05], [0.9, 11.4, 5.46], [10.07, 1.86, 4.8], [5.51, 7.6, 4.1], [1.42, 7.22, 8.4], [11.73, 10.95, 4.88], [14.15, 11.12, 2.07], [0.44, 9.68, 12.17], [8.04, 8.01, 6.94], [2.33, 3.41, 0.9], [4.45, 14.08, 14.12], [0.31, 2.13, 10.19], [7.08, 11.83, 2.19], [6.57, 5.47, 3.41], [5.04, 0.51, 7.86], [5.02, 0.65, 4.02], [7.42, 12.27, 6.28], [9.58, 8.25, 10.1], [12.05, 3.49, 4.64], [11.32, 5.73, 3.57], [13.73, 4.53, 10.69], [8.12, 5.89, 1.5], [3.84, 7.5, 5.93], [14.06, 8.36, 4.29], [4.73, 5.74, 7.32], [6.98, 9.48, 1.37], [11.37, 3.94, 10.81], [3.22, 5.66, 9.31], [8.43, 7.9, 12.37], [11.15, 3.47, 0.17], [12.05, 11.73, 0.26], [11.78, 7.21, 12.94], [0.87, 13.29, 0.08], [3.65, 0.74, 11.82], [1.87, 12.47, 7.64], [1.79, 4.08, 4.97], [10.11, 8.69, 13.96], [4.19, 11.59, 11.47], [13.65, 3.28, 0.81], [7.16, 5.78, 7.34], [9.86, 0.28, 2.77], [4.99, 3.59, 3.16], [13.43, 6.58, 9.36], [7.28, 12.33, 10.46]], "Sb": [[7.6, 5.44, 13.06], [5.13, 2.2, 10.05], [7.08, 13.4, 0.02], [9.23, 0.93, 8.69], [10.37, 4.15, 8.33], [9.88, 1.21, 13.38], [9.22, 8.21, 2.21], [4.6, 6.34, 13.4]], "Se": [[7.37, 0.68, 10.78], [13.5, 9.74, 6.37], [7.65, 9.18, 8.99], [9.85, 4.21, 2.15], [3.85, 9.57, 7.07], [13.84, 13.33, 8.14], [11.04, 0.3, 6.37], [1.78, 9.91, 3.7], [6.99, 9.22, 5.18], [9.92, 11.04, 13.58], [2.99, 5.04, 2.87], [0.9, 8.93, 0.22], [2.64, 13.2, 10.48], [9.18, 12.22, 3.34], [0.94, 5.44, 12.55], [1.57, 6.57, 5.98], [12.29, 9.58, 2.78], [7.92, 4.82, 9.34], [4.99, 6.18, 10.84], [11.67, 14.16, 0.69], [4.85, 8.65, 2.09], [13.49, 12.7, 4.1]], "Te": [[2.47, 3.16, 8.93], [8.26, 4.63, 5.28], [2.99, 0.88, 1.97], [11.44, 10.15, 10.04], [4.4, 3.56, 5.96], [13.76, 2.05, 3.18], [11.5, 1.28, 11.01], [10.57, 8.02, 6.34], [7.22, 0.87, 6.33], [7.6, 1.38, 1.74], [1.34, 1.62, 12.74], [2.78, 9.27, 11.03], [3.01, 0.4, 6.1], [4.82, 3.56, 14.06], [13.69, 12.15, 12.18], [13.71, 5.62, 2.15], [6.45, 9.55, 12.99], [13.26, 3.56, 7.01], [5.48, 12.16, 8.33], [9.36, 12.34, 8.63], [3.18, 11.77, 14.09], [5.23, 12.13, 4.02]]}}, "density": {"method": "The volume that VASP's r²SCAN+rVV10 gave after the learned potential's quench.", "known_error": "It was about 4% under the measured density in 32 chalcogenide glasses and films.", "g_per_cm3": 5.27}, "thermal_conductivity": {"method": "Calculated by the harmonic theory of Allen and Feldman, in r²SCAN+rVV10 without spin, by our plane-wave PAW DFT code. That relaxed the cell's atoms again at its volume, to 0.003 eV/Å, and found its force constants by perturbation theory, at 300 eV and Γ. They were interpolated to 4×4×4 wavevectors. The long-ranged forces of the Born charges are left out in this cell, where the filled and empty levels at that k-point, which may be a defect's, lie within 0.5 eV, and the levels there are smeared by 0.05 eV. A mode's diffusivity sums its couplings to the others by the heat flux, and we gave that sum's delta function a Gaussian's standard deviation of 0.37 meV, which is four spacings of the lower half of the modes. The modes have Bose–Einstein statistics, and the structure is frozen at every temperature. Anharmonicity, the long free paths of sound waves, any electrons' heat and a film's interfaces are left out.", "known_error": "It usually reads low, and it failed its check on changes. For about 35 chalcogenide glasses and films at room temperature, it gave a median of about 0.75 of the measured value, and 0.6 to 1.15 for eight in ten. Most bulk selenides read about 0.7, as did Ge₂Sb₂Te₅, the best-measured film, while one laboratory's films and two Te-rich glasses mostly read high. It followed the changes among bulk Ge–Ga–Se glasses, but among like tellurides it did worse than assuming none. Other temperatures are unchecked, and many such glasses soften or crystallise below 600 K.", "at_300_k_w_per_m_k": 0.173, "along_x_y_and_z_at_300_k_w_per_m_k": [0.18, 0.159, 0.18], "by_temperature_w_per_m_k": {"100 K": 0.158, "150 K": 0.166, "200 K": 0.17, "250 K": 0.172, "300 K": 0.173, "400 K": 0.174, "500 K": 0.174, "600 K": 0.174}}, "run_times": ["r²SCAN+rVV10 relaxation, perturbation theory and Allen–Feldman sums in our DFT code (101 atoms): 1,069 s on 16 vCPUs (AMD EPYC)."]}